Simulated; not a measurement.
{"formula": "NH4NaSO4·2H2O", "space_group": "P2_12_12_1", "property": "second-order optical susceptibility", "method": {"name": "r²SCAN perturbation theory to third order, for the electrons at low frequency with the ions held, on the structure from r²SCAN+rVV10", "program": "The DFT code, with our own scripts for the figures over directions", "known_error": "In our tests on 17 crystals with gaps over 1.5 eV in r²SCAN, a main entry was typically 15% from the one measured with infrared light and at worst 3 times it, in NaNO₂, and small entries were far rougher."}, "notes": ["The response has local fields but no excitons, and keeps r²SCAN's own gap, which is about 5.8 eV on its k-mesh, though a mesh can miss the band edges.", "d is half of χ⁽²⁾, in Voigt's notation with x, y and z along a, b and c. Symmetry, and Kleinman's at low frequency, gives the entries that aren't listed, and all change sign in the inverted crystal.", "A powder's d is Kurtz and Perry's root mean square over orientations, which ignores phase matching. The largest d is a size, without its sign.", "Miller's ratio is the powder's d over the cube of the mean linear susceptibility.", "The groups that contain hydrogen are held in one orientation here. In a real crystal such groups often turn or are disordered, which can average their share of the effect away.", "The remaining notes are on the crystal's structure and ground state.", "The gap in r²SCAN+rVV10 is typically 20 to 30% too narrow, by our tests."], "structure": {"cell": {"a": 6.193, "b": 8.011, "c": 12.637}, "sites": [["Na", "4a", 0.0813, 0.2315, 0.4873], ["N", "4a", 0.1362, 0.1451, 0.1568], ["H", "4a", -0.0011, 0.7203, 0.3418], ["H", "4a", 0.1267, 0.6001, 0.824], ["H", "4a", 0.1385, 0.077, 0.0876], ["H", "4a", 0.1407, 0.0665, 0.2215], ["H", "4a", 0.1601, 0.4724, 0.9133], ["H", "4a", 0.2066, 0.7675, 0.1981], ["H", "4a", 0.2324, 0.4066, 0.6527], ["H", "4a", 0.2339, 0.7746, 0.6578], ["S", "4a", 0.1235, 0.1071, 0.884], ["O", "4a", 0.0731, 0.5828, 0.6828], ["O", "4a", 0.1088, 0.2668, 0.9403], ["O", "4a", 0.1406, 0.9677, 0.9607], ["O", "4a", 0.1718, 0.592, 0.8977], ["O", "4a", 0.1833, 0.8939, 0.3133], ["O", "4a", 0.1955, 0.6985, 0.1347]], "relaxed_in": "r²SCAN+rVV10", "starting_structure": "a calculated one from the Materials Project"}, "values": {"powder_d_pm_per_V": 0.12, "largest_d_with_pump_and_harmonic_polarised_alike_pm_per_V": 0.16, "light_polarised_for_that_d": "at θ = 55° from z and φ = 45° from x", "d_pm_per_V": {"d14": -0.14}, "refractive_indices_for_light_polarised": {"along a": 1.454, "along b": 1.477, "along c": 1.478}, "miller_ratio_pm_per_V": 0.077}, "measured": ["Measured: refractive index 1.44 (lecontite, at 589 nm, least principal value).", "Measured: refractive index 1.452 (lecontite, at 589 nm, middle principal value).", "Measured: refractive index 1.453 (lecontite, at 589 nm, greatest principal value)."], "ground_state": {"method": "r²SCAN+rVV10", "program": "dft", "energy_above_hull_meV_per_atom": 1, "magnetic_order": "none"}, "run_times": {"this_property": ["r²SCAN DFPT Raman tensors and χ⁽²⁾ with their ground state (68 atoms, 12 k-points, 24-point k-mesh for the density and further k-points of its own for the field's response): 5.2 min on 16 vCPUs (Intel Xeon)."]}}